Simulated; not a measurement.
{"formula": "Ti3Rh5", "space_group": "Pbam", "property": "phonon spectrum", "method": {"name": "harmonic phonons by finite displacements in r²SCAN", "program": "The DFT code for the forces and phonopy 4.13 for the interpolation, with our own scripts for the force constants and sums", "known_error": "In our tests on crystals that r²SCAN makes metals without moments, the entropy at 298 K was typically 2% from the measured one and at worst 13% too low (13 crystals), the highest optical frequency at Γ, without any longitudinal shift, typically 4% and at worst 14% (14), and the zone's boundary wasn't tested."}, "notes": ["The force constants are from frozen waves at 8 distinct wavevectors, on a superlattice that is at least 8 Å across.", "The electrons are smeared by 0.15 eV, which weakens any anomaly that comes from the Fermi surface.", "On a superlattice under 10 Å across the displacements may be off by 5% or more, since it has few of the long waves on which they rest.", "The sums over the modes are given whether or not the crystal survives to each temperature, and leave out anharmonicity, thermal expansion and the electrons' part.", "The k-points can move a metal's low modes far: in our tests a denser mesh raised one by half in one metal, and made a large imaginary one real in another.", "An instability that the Fermi surface causes between the calculated wavevectors could be missed, as could a weak one to a uniform strain.", "The Debye temperature is that of a Debye spectrum with the same mean frequency, and can lie far from the usual one, which rests on the sound waves.", "The dispersion's lines are in the reciprocal axes of the conventional cell, and run from Γ up to the wave that doubles the primitive cell. A point with * is interpolated, which is least sure for the lowest branches, and can make a real mode imaginary. On a superlattice under 10 Å across, a low mode with * can be off by half or more, as one was in our test of HfVGe.", "Wavevectors q are in the reciprocal axes of the conventional cell."], "caution": "The crystal's structure or ground state is in some doubt; see the notes after the results.", "structure": {"cell": {"a": 5.372, "b": 10.419, "c": 4.101}, "sites": [["Ti", "2a", 0, 0, 0], ["Ti", "4h", 0.1595, 0.3562, 0.5], ["Rh", "2c", 0, 0.5, 0], ["Rh", "4g", 0.1065, 0.7649, 0], ["Rh", "4h", 0.1862, 0.107, 0.5]], "relaxed_in": "r²SCAN", "starting_structure": "a measured one from the Crystallography Open Database"}, "values": {"has_imaginary_modes": false, "highest_frequency_cm-1": 323, "optical_frequencies_at_gamma_cm-1": [64, 69, 74, 85, 98, 123, 126, 126, 128, 129, 135, 138, 139, 145, 149, 156, 162, 164, 167, 169, 170, 175, 177, 181, 186, 190, 191, 196, 200, 211, 212, 212, 219, 221, 224, 227, 231, 238, 250, 253, 267, 272, 272, 274, 275], "frequencies_at_zone_boundary_cm-1": {"q = (0, 1/2, 0)": [37, 37, 50, 50, 76, 76, 92, 92, 117, 117, 127, 127, 131, 131, 132, 132, 146, 146, 161, 161, 165, 165, 174, 174, 174, 174, 188, 188, 193, 193, 198, 198, 212, 212, 215, 215, 219, 219, 232, 232, 245, 245, 261, 261, 270, 270, 274, 274], "q = (0, 0, 1/2)": [47, 79, 83, 86, 97, 106, 109, 115, 115, 116, 118, 125, 125, 128, 129, 137, 138, 139, 140, 141, 148, 159, 162, 167, 169, 170, 177, 184, 184, 192, 196, 200, 208, 216, 218, 219, 230, 233, 235, 236, 241, 242, 248, 257, 263, 293, 301, 315], "q = (0, 1/2, 1/2)": [53, 53, 90, 90, 101, 101, 111, 111, 118, 118, 122, 122, 129, 129, 131, 131, 137, 137, 140, 140, 153, 153, 159, 159, 175, 175, 176, 176, 193, 193, 194, 194, 218, 218, 218, 218, 230, 230, 235, 235, 239, 239, 245, 245, 284, 284, 308, 308], "q = (1/2, 0, 0)": [63, 63, 91, 91, 103, 103, 107, 107, 120, 120, 122, 122, 139, 139, 147, 147, 149, 149, 157, 157, 171, 171, 184, 184, 189, 189, 189, 189, 196, 196, 199, 199, 204, 204, 209, 209, 218, 218, 221, 221, 246, 246, 269, 269, 275, 275, 295, 295], "q = (1/2, 1/2, 0)": [85, 85, 91, 91, 94, 94, 102, 102, 121, 121, 126, 126, 135, 135, 147, 147, 152, 152, 160, 160, 169, 169, 179, 179, 188, 188, 191, 191, 195, 195, 204, 204, 204, 204, 209, 209, 214, 214, 221, 221, 256, 256, 267, 267, 276, 276, 293, 293], "q = (1/2, 0, 1/2)": [86, 86, 105, 105, 108, 108, 115, 115, 124, 124, 125, 125, 138, 138, 138, 138, 141, 141, 152, 152, 158, 158, 162, 162, 180, 180, 181, 181, 198, 198, 207, 207, 209, 209, 213, 213, 231, 231, 232, 232, 241, 241, 246, 246, 290, 290, 323, 323], "q = (1/2, 1/2, 1/2)": [87, 87, 103, 103, 109, 109, 112, 112, 128, 128, 131, 131, 133, 133, 140, 140, 140, 140, 156, 156, 159, 159, 159, 159, 180, 180, 181, 181, 196, 196, 200, 200, 211, 211, 217, 217, 233, 233, 234, 234, 241, 241, 245, 245, 287, 287, 322, 322]}, "dispersion_cm-1": {"(ζ, 0, 0)": {"ζ = 0": [0, 0, 0, 64, 69, 74, 85, 98, 123, 126, 126, 128, 129, 135, 138, 139, 145, 149, 156, 162, 164, 167, 169, 170, 175, 177, 181, 186, 190, 191, 196, 200, 211, 212, 212, 219, 221, 224, 227, 231, 238, 250, 253, 267, 272, 272, 274, 275], "ζ = 1/4*": [34, 50, 79, 87, 88, 92, 100, 102, 117, 120, 124, 124, 132, 138, 140, 141, 149, 152, 152, 161, 164, 165, 168, 179, 182, 184, 184, 188, 192, 200, 201, 206, 209, 209, 213, 213, 216, 221, 222, 228, 233, 247, 265, 266, 275, 275, 284, 285], "ζ = 1/2": [63, 63, 91, 91, 103, 103, 107, 107, 120, 120, 122, 122, 139, 139, 147, 147, 149, 149, 157, 157, 171, 171, 184, 184, 189, 189, 189, 189, 196, 196, 199, 199, 204, 204, 209, 209, 218, 218, 221, 221, 246, 246, 269, 269, 275, 275, 295, 295]}, "(0, ζ, 0)": {"ζ = 0": [0, 0, 0, 64, 69, 74, 85, 98, 123, 126, 126, 128, 129, 135, 138, 139, 145, 149, 156, 162, 164, 167, 169, 170, 175, 177, 181, 186, 190, 191, 196, 200, 211, 212, 212, 219, 221, 224, 227, 231, 238, 250, 253, 267, 272, 272, 274, 275], "ζ = 1/4*": [19, 26, 47, 52, 72, 75, 77, 108, 122, 124, 124, 128, 130, 130, 132, 136, 144, 147, 158, 163, 164, 166, 169, 171, 176, 179, 182, 188, 192, 192, 197, 199, 209, 212, 215, 218, 218, 226, 229, 233, 236, 251, 256, 265, 270, 271, 274, 275], "ζ = 1/2": [37, 37, 50, 50, 76, 76, 92, 92, 117, 117, 127, 127, 131, 131, 132, 132, 146, 146, 161, 161, 165, 165, 174, 174, 174, 174, 188, 188, 193, 193, 198, 198, 212, 212, 215, 215, 219, 219, 232, 232, 245, 245, 261, 261, 270, 270, 274, 274]}, "(0, 0, ζ)": {"ζ = 0": [0, 0, 0, 64, 69, 74, 85, 98, 123, 126, 126, 128, 129, 135, 138, 139, 145, 149, 156, 162, 164, 167, 169, 170, 175, 177, 181, 186, 190, 191, 196, 200, 211, 212, 212, 219, 221, 224, 227, 231, 238, 250, 253, 267, 272, 272, 274, 275], "ζ = 1/4*": [54, 64, 68, 69, 77, 98, 100, 107, 115, 117, 121, 124, 127, 136, 137, 142, 143, 148, 148, 157, 162, 163, 164, 168, 172, 175, 175, 176, 182, 193, 199, 200, 203, 213, 219, 226, 228, 229, 232, 232, 242, 244, 248, 253, 267, 279, 288, 298], "ζ = 1/2": [47, 79, 83, 86, 97, 106, 109, 115, 115, 116, 118, 125, 125, 128, 129, 137, 138, 139, 140, 141, 148, 159, 162, 167, 169, 170, 177, 184, 184, 192, 196, 200, 208, 216, 218, 219, 230, 233, 235, 236, 241, 242, 248, 257, 263, 293, 301, 315]}}, "density_of_states": {"bin_width_cm-1": 20, "percent_of_modes": [0, 0, 1, 3, 5, 10, 11, 12, 11, 9, 10, 10, 5, 5, 3, 2, 0]}, "mean_frequency_cm-1": 176, "mean_frequency_by_element_cm-1": {"Ti": 218, "Rh": 150}, "debye_temperature_of_the_mean_frequency_K": 337, "widest_gap_cm-1": 0, "zero_point_energy_meV_per_atom": 32.7, "vibrational_free_energy_meV_per_atom": {"50 K": 32, "100 K": 29, "200 K": 12, "298 K": -15, "600 K": -144, "1000 K": -373}, "vibrational_entropy_J_per_K_mol_atoms": {"50 K": 2.3, "100 K": 9.5, "200 K": 22.6, "298 K": 31.6, "600 K": 48.4, "1000 K": 61.0}, "isochoric_heat_capacity_J_per_K_mol_atoms": {"50 K": 5.9, "100 K": 15.1, "200 K": 21.6, "298 K": 23.4, "600 K": 24.5, "1000 K": 24.8}, "isochoric_specific_heat_at_298_K_J_per_g_K": 0.284, "mean_on_site_force_constant_N_per_m": {"Ti": 142, "Rh": 151}, "rms_displacement_along_one_axis_at_298_K_Å": {"Ti": 0.072, "Rh": 0.07}, "rms_displacement_along_one_axis_at_0_K_Å": {"Ti": 0.042, "Rh": 0.035}, "rms_displacement_by_axis_at_298_K_Å": {"Ti": {"a": 0.073, "b": 0.072, "c": 0.07}, "Rh": {"a": 0.071, "b": 0.07, "c": 0.068}}}, "ground_state": {"method": "r²SCAN", "program": "dft", "energy_above_hull_meV_per_atom": 0, "magnetic_order": "none"}, "notes_on_the_results": {"notes": ["The zone's boundary is listed only where a wave doubles the cell. The softest mode there has 80% of its kinetic energy on Rh and 20% on Ti, and moves the atoms mostly along a.", "The spectrum has no gap wider than 6 cm⁻¹.", "The remaining notes are on the crystal's structure and ground state.", "Learned potentials relaxed some other structures of this formula and put them higher, and DFT didn't calculate them, so one may still be lower."]}, "run_times": {"this_property": ["r²SCAN single point (16 atoms, 192 k-points): 29 s on 4 vCPUs (AMD EPYC).", "r²SCAN single point, 71 runs: from 23 s (16 atoms, 192 k-points) to 97 s (32 atoms, 96 k-points) on 16 vCPUs, summing to 72 min.", "phonopy, phonon spectrum and thermal properties from given force constants (16 atoms): 2 s on 4 vCPUs (AMD EPYC).", "phonopy, phonon density of states from given force constants (16 atoms): 2 s on 4 vCPUs (AMD EPYC).", "phonopy, phonon dispersion from given force constants (16 atoms): 1 s on 4 vCPUs (AMD EPYC).", "Together these used 19 vCPU-hours."]}}